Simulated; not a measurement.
{"formula": "LiLuSn", "space_group": "P6_3mc", "property": "plasma frequency and Fermi velocity", "method": {"name": "r²SCAN", "program": "The DFT code and BoltzTraP2 26.3.1", "known_error": "In our tests on 28 metals, its plasma frequencies missed the measured ones by 13% in the median and were mostly too high, most of all in the magnets Fe and FeSn, at 1.7 and 2.6 times the measured."}, "notes": ["BoltzTraP2 interpolated the bands from 12090 irreducible k-points. The sums over the Fermi surface are at 300 K, without spin–orbit coupling. The plasma frequency is Drude's, unscreened. All electrons are taken to have one mean free path λ, which isn't calculated. Correlations that make electrons heavier are left out."], "structure": {"cell": {"a": 9.233, "c": 7.092}, "sites": [["Li", "2b", "1/3", "2/3", 0], ["Li", "6c", 0.1668, 0.8332, 0.3886], ["Lu", "2a", 0, 0, 0.1773], ["Lu", "6c", 0.489, 0.511, 0.6837], ["Sn", "2b", "1/3", "2/3", 0.4199], ["Sn", "6c", 0.1667, 0.8333, 0.9455]], "relaxed_in": "r²SCAN", "starting_structure": "a calculated one from the Materials Project"}, "values": {"plasma_frequency_eV": 2.1, "rms_fermi_velocity_1e5_m_per_s": 4.5, "resistivity_times_mean_free_path_1e-16_ohm_m2": 53.2, "lowest_plasma_frequency_eV": 1.84, "highest_plasma_frequency_eV": 2.21, "resistivity_times_mean_free_path_along_best_axis_1e-16_ohm_m2": 50.1, "resistivity_times_mean_free_path_along_worst_axis_1e-16_ohm_m2": 60.6}, "ground_state": {"method": "r²SCAN", "program": "dft", "energy_above_hull_meV_per_atom": 0, "magnetic_order": "none"}, "notes_on_the_results": {"notes": ["The plasma frequency is 2.21 eV in the ab plane and 1.84 along c, with a root mean square of 2.10. On their own k-mesh, these sums have 0.18 states per eV and atom at the Fermi level.", "The resistivity times λ is 50.1 × 10⁻¹⁶ Ω m² in the ab plane and 60.6 along c, with a harmonic mean of 53.2."]}, "run_times": {"this_property": ["r²SCAN single point with band energies, 26 runs (24 atoms, 150 k-points): from 26 s (bands at 20 k-points) to 11 min (bands at 1,344 k-points) on 16 vCPUs, summing to 1.8 h.", "BoltzTraP2, band interpolation and Boltzmann transport, 6 runs (24 atoms, 6 bands): from 3 s (20 irreducible k-points) to 34 s (1,615 irreducible k-points) on 4 vCPUs (AMD EPYC), summing to 62 s.", "BoltzTraP2, band interpolation and Boltzmann transport, 2 runs (24 atoms, 6 bands): 2.5 min (4,347 irreducible k-points) and 21 min (12,090 irreducible k-points) on 32 vCPUs.", "Together these used 42 vCPU-hours."]}}